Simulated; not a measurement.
{"formula": "Sr3WO6", "space_group": "C2/m", "property": "Seebeck coefficient against doping and temperature", "of": {"carriers": "electrons"}, "method": {"name": "Boltzmann equation at a constant relaxation time, on HSE06's bands with spin–orbit coupling, as our own script fitted them to its levels and r²SCAN's", "program": "The DFT code and BoltzTraP2 26.3.1", "known_error": "In our only tests with gaps over 1 eV in r²SCAN, on three oxides and TiCoSb, whose gaps reach 2.2 eV, it fell short of all 14 measured coefficients, typically by a third."}, "notes": ["BoltzTraP2 interpolated the bands from 178 k-points that symmetry leaves distinct, and misses further points near the edges by about 1 meV.", "Each mass is that of one parabolic band with as many electrons and the same conductivity or Seebeck coefficient.", "The values without an axis are for grains of all orientations side by side. In so low a symmetry the axes are the conductivity's principal ones, which are found anew at each doping and temperature.", "While one sign of carrier conducts, the coefficient depends on how the relaxation time changes with energy, and not on its length. The second set of values has scattering in proportion to the density of states, which in doped crystals missed measurements by more, nearly always falling short, and sometimes had the wrong sign.", "Doping only moves the Fermi level in the static crystal's bands, which is crude at 10²¹ per cm³. Phonon drag and polarons are left out, and whether the crystal can be so doped or so heated isn't calculated.", "The remaining notes are on the crystal's structure and ground state.", "In a wide-gap oxide of Ti, V, Nb, Ta, Mo or W, the gap in r²SCAN is typically 0 to 15% below the measured edge of absorption, by our tests."], "values": {"net_doping_per_cm3": [1e+18, 1e+19, 1e+20, 1e+21], "seebeck_coefficient_microvolt_per_K": {"300 K": [-526, -331, -160, -82], "600 K": [-664, -467, -280, -132], "900 K": [-735, -537, -342, -163]}, "seebeck_coefficient_with_scattering_by_density_of_states_microvolt_per_K": {"300 K": [-458, -264, -91, -18], "600 K": [-559, -361, -172, -42], "900 K": [-629, -431, -238, -76]}, "seebeck_coefficient_by_axis_microvolt_per_K": {"best conducting": {"300 K": [-528, -333, -161, -76], "600 K": [-660, -462, -274, -123], "900 K": [-727, -529, -334, -155]}, "second": {"300 K": [-526, -331, -159, -80], "600 K": [-661, -464, -276, -129], "900 K": [-730, -532, -338, -159]}, "third": {"300 K": [-518, -323, -157, -115], "600 K": [-695, -498, -315, -172], "900 K": [-775, -577, -382, -200]}}, "conductivity_over_relaxation_time_1e18_per_ohm_m_s": {"300 K": [0.026, 0.26, 2.5, 21], "600 K": [0.023, 0.22, 2.2, 18], "900 K": [0.018, 0.18, 1.8, 16]}, "conductivity_over_relaxation_time_by_axis_1e18_per_ohm_m_s": {"best conducting": {"300 K": [0.042, 0.42, 4.1, 33], "600 K": [0.036, 0.36, 3.5, 28], "900 K": [0.028, 0.28, 2.8, 23]}, "second": {"300 K": [0.029, 0.28, 2.7, 22], "600 K": [0.024, 0.24, 2.3, 19], "900 K": [0.019, 0.19, 1.9, 16]}, "third": {"300 K": [0.0084, 0.083, 0.75, 7.5], "600 K": [0.0076, 0.076, 0.75, 7.8], "900 K": [0.0074, 0.074, 0.74, 7.3]}}, "fermi_level_above_the_conduction_band_bottom_eV": {"300 K": [-0.09, -0.03, 0.05, 0.19], "600 K": [-0.25, -0.13, 0.0, 0.16], "900 K": [-0.45, -0.27, -0.09, 0.12]}, "conductivity_mass_in_electron_masses": {"300 K": [1.1, 1.1, 1.1, 1.4], "600 K": [1.2, 1.3, 1.3, 1.5], "900 K": [1.5, 1.5, 1.6, 1.8]}, "seebeck_mass_in_electron_masses": {"300 K": [1.3, 1.3, 1.4, 2.9], "600 K": [1.9, 1.9, 2.0, 2.6], "900 K": [2.2, 2.2, 2.2, 2.3]}, "highest_power_factor_over_relaxation_time_1e10_W_per_m_K2_s": {"300 K": 14, "600 K": 32, "900 K": 42}, "doping_at_that_power_factor_per_cm3": {"300 K": 1e+21, "600 K": 9e+20, "900 K": 9e+20}, "seebeck_coefficient_at_that_power_factor_microvolt_per_K": {"300 K": -83, "600 K": -136, "900 K": -169}, "with_a_coefficient_of_at_least_100_microvolt_per_K": {"highest_power_factor_over_relaxation_time_1e10_W_per_m_K2_s": {"300 K": 12}, "doping_at_that_power_factor_per_cm3": {"300 K": 5e+20}, "seebeck_coefficient_at_that_power_factor_microvolt_per_K": {"300 K": -101}}, "gap_of_these_bands_eV": 4.41}, "structure": {"cell": {"a": 10.099, "b": 5.902, "c": 5.984, "beta": 123.55}, "sites": [["Sr", "2a", 0, 0, 0], ["Sr", "4i", 0.2445, 0, 0.7233], ["W", "2d", 0, 0.5, 0.5], ["O", "4i", 0.2878, 0, 0.1789], ["O", "8j", 0.0637, 0.2712, 0.3479]], "relaxed_in": "r²SCAN", "starting_structure": "a calculated one from the Alexandria database"}, "ground_state": {"method": "r²SCAN", "program": "dft", "energy_above_hull_meV_per_atom": 25, "magnetic_order": "none"}, "notes_on_the_results": {"notes": ["The bands are r²SCAN's, corrected by a fit to HSE06's own levels at 58 k-points. Near the edges the fit misses a point that is left out of it by about 4 meV, on average.", "The bands have a gap of 4.41 eV, against a gap of 3.36 eV in r²SCAN with spin–orbit coupling.", "Within 0.3 eV of their bottom, the conduction bands have minima at the zone-boundary point k = (1, 0, 0) (one valley), at Γ (one valley, 0.14 eV higher) and at the zone-boundary point k = (0.5, 0.5, −0.5) (2 valleys, 0.15 eV higher). Here k is in the reciprocal axes of the conventional cell. Valleys with a barrier of under 15 meV between them count as one.", "The highest power factor is sought among the dopings of 10¹⁷ to 10²¹ per cm³ that give the coefficient the carriers' own sign, and leave the Fermi level within 0.5 eV of the gap. At 300 K its coefficient is under 100 μV/K in size, so the carriers' own conduction of heat would leave a poor thermoelectric.", "The remaining notes are on the crystal's structure and ground state.", "The crystal lies 25 meV per atom above another structure of this formula, one from the Materials Project in space group P1."]}, "run_times": {"this_property": ["r²SCAN+SOC single point with band energies, 3 runs (10 atoms, 4×4×4 k-mesh): from 7 s (bands at 10 k-points) to 21 s (bands at 130 k-points) on 16 vCPUs (AMD EPYC), summing to 45 s.", "Gaussian-process model of a hybrid's correction to the bands, 3 runs: 1 to 2 s each on 4 vCPUs (AMD EPYC), summing to 5 s.", "HSE06+SOC single point with band energies, 2 runs (10 atoms, 3×3×3 k-mesh, light settings): 41 s (bands at 20 k-points) and 58 s (bands at 28 k-points) on 16 vCPUs (AMD EPYC).", "BoltzTraP2, band interpolation and Boltzmann transport (10 atoms, 12 bands, 178 irreducible k-points): 10 s on 4 vCPUs (AMD EPYC).", "BoltzTraP2, band interpolation and search for valleys (10 atoms, 12 bands, 178 irreducible k-points): 3 s on 4 vCPUs (AMD EPYC).", "Together these used 40 vCPU-minutes."]}}